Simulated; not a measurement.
{"formula": "OsAs2", "space_group": "Pnnm", "property": "effective masses", "method": {"name": "r²SCAN without spin–orbit coupling or phonons, as the bare bands' conductivity masses, averaged over each edge's carriers at 300 K", "program": "The DFT code and BoltzTraP2 26.3.1", "known_error": "We have no test on the edges of a gap that may lie between d levels, whose masses depend strongly on the functional."}, "notes": ["A carrier's mass is the harmonic mean over directions.", "The distance to the next band is the least at one k-point, among the states within 0.1 eV of the edge.", "Spin–orbit coupling on its heavy atoms can change the masses markedly.", "Coordinates of k are in the reciprocal axes of the conventional cell."], "values": {"electron_mass_mₑ": 0.77, "electron_masses_by_direction_mₑ": {"along a": 0.61, "along c": 0.65, "along b": 1.4}, "electron_density_of_states_mass_mₑ": 1.7, "effective_density_of_conduction_states_at_300_K_per_cm3": 5.5e+19, "conduction_bottom_at": "near k = (0, 0, 0.21)", "distance_to_the_next_conduction_band_eV": 0.0, "hole_mass_mₑ": 1.0, "hole_masses_by_direction_mₑ": {"along b": 0.78, "along a": 1.1, "along c": 1.3}, "hole_density_of_states_mass_mₑ": 2.7, "effective_density_of_valence_states_at_300_K_per_cm3": 1.1e+20, "valence_top_at": "near k = (0, 0.37, 0.19)", "distance_to_the_next_valence_band_eV": 0.0}, "structure": {"cell": {"a": 5.42, "b": 6.208, "c": 3.041}, "sites": [["Os", "2a", 0, 0, 0], ["As", "4g", 0.171, 0.3664, 0]], "relaxed_in": "r²SCAN", "starting_structure": "a measured one from the Crystallography Open Database"}, "ground_state": {"method": "r²SCAN", "program": "dft", "energy_above_hull_meV_per_atom": 0, "magnetic_order": "none"}, "notes_on_the_results": {"notes": ["The remaining notes are on the crystal's structure and ground state.", "At its size, the gap in r²SCAN is typically 20 to 40% too narrow, by our tests, and can be under half the real one."]}, "run_times": {"this_property": ["r²SCAN single point with band energies, 7 runs (6 atoms, 224 k-points): from 8 s (bands at 9 k-points) to 15 s (bands at 320 k-points) on 4 vCPUs (AMD EPYC), summing to 80 s.", "BoltzTraP2, band interpolation and Boltzmann transport (6 atoms, 5 bands, 616 irreducible k-points): 28 s on 4 vCPUs (Intel Xeon).", "Together these used 7.2 vCPU-minutes."]}}